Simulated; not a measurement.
{"subject": "a clean grain boundary", "material": "Rh (fcc)", "boundary": "Σ5 (310)[001] symmetric tilt boundary", "method": "Plane-wave PAW DFT in our DFT code, at 0 K, without vibrations or spin–orbit coupling. The cell is a periodic bicrystal of 38 atoms, with two equivalent boundaries about 12 Å apart. r²SCAN relaxed its atoms (to 0.01 eV/Å, from a shaken start in place of the program's test for saddles) and its third vector, with the other two held at r²SCAN's bulk lattice. The boundary's energy is the bicrystal's excess over the perfect crystal, on the same k-points in the plane. The work of separation is the energy to part one boundary into two faces in the same repeat, so it has no plastic work and no larger reconstruction. The faces are as the cut leaves them, and may keep part of the boundary. r²SCAN relaxed the faces on a coarser mesh, and their energy is on the bicrystal's. The values in PBEsol and RPBE are single points on r²SCAN's structures, scaled evenly to each method's own bulk volume. The bicrystal's mesh has 144 k-points, a Gaussian smearing of 0.15 eV is extrapolated to none, and the smooth cutoff's middle is 450 eV in r²SCAN, 450 eV in PBEsol and 450 eV in RPBE. The search for lower electronic states was on for these energies.", "search": "Potentials only proposed the structures. 3,467 trials, many with annealing, varied the grains' slide and the boundary's number of atoms, in repeats of up to 4 coincidence cells. Most ran on the learned potential NEP89, and the learned potential PET-MAD ranked the best. The first two searches, which were independent, ended on the same energy. r²SCAN relaxed 6 candidates, and this is the lowest that ended soundly, or the simplest within 0.003 J/m² plus 0.7% of it. The cut is the weakest that the potential found among 23 flat and wavy ones.", "lab_check": "This sort missed its lab check, of clean boundaries in metals. The median of three of our higher-energy boundaries stood for a polycrystal. The energies were measured hot, and ours are at 0 K. Works of separation are unchecked.", "our_tests": "These are of samples from all our crystals. Of 62 boundaries searched again, about three times as long and from other seeds, 4 fell by 3 to 5% in energy and no other by over 1%. In 30, grains 1.7 times as thick changed the energy by 1.3% on average (at most 6.5%), and the excess volume by 0.03 Å (10% of its mean). Relaxing 13 again, with no symmetry and the program's own tolerances and test for saddles, left 12 within 0.5%, while one grain of the other transformed. On six, VASP's r²SCAN was within 3% of our DFT code's in the work of separation, and in the energy within 4%, or 0.003 J/m² for a twin of 0.02.", "geometry": {"relation": "The upper grain is the lower one turned by 180° about the boundary's normal.", "disorientation_deg": 36.9, "lower_grain's_directions": {"x": "[001]", "y": "[1-30]"}, "r²SCAN_lattice_constants_A": [3.801, 3.801, 3.801], "in_series": ["symmetric tilt about [001], at 36.9° (the tilt angle, which is 0° on (100))", "the misorientation of the (310) twin, on other planes through [001], at 0.0° (the plane's inclination to (310))"]}, "boundary_energy_J_m2": {"r²SCAN": 1.458, "PBEsol": 1.631, "RPBE": 1.317}, "work_of_separation_J_m2": {"r²SCAN": 4.14, "PBEsol": 4.44, "RPBE": 3.25}, "agreement": "The methods agree on the sign of the boundary's energy, and span 22% of r²SCAN's value. The methods agree on the sign of the work of separation, and span 29% of r²SCAN's value.", "r²SCAN_form": {"about": "A bond joins atoms within 3.24 Å. An atom is disturbed if its nearest shells, of twelve or more atoms, lie, as a root mean square, over a tenth of the shortest bond from their places in either grain. A hole's radius is the distance from its middle to the nearest nucleus. Counts are for one boundary.", "excess_volume_A3_per_A2": 0.35, "repeat_in_coincidence_cells": 1, "repeat's_area_A2": 22.8, "the_boundary's_plane_is": "a glide plane", "disturbed_atoms_per_nm2": 35.0, "net_bonds_missing_per_nm2": 26.3, "bonds_cut_in_separation_per_nm2": 35.0, "shortest_distances_A": {"bicrystal": {"Rh–Rh": 2.45}, "bulk": {"Rh–Rh": 2.69}}, "roomiest_hole's_radius_A": {"bicrystal": 2.08, "bulk": 1.9}}, "r²SCAN_sites": {"about": "The 4 most disturbed of the boundary's unlike sites, and then the bulk's.", "columns": ["element", "height_over_the_boundary_A", "in_each_repeat", "bonds", "shortest_bond_A", "mean_bond_A", "voronoi_volume_A3", "bader_charge_e"], "rows": [["Rh", 0.58, 2, 11, 2.45, 2.74, 14.4, -0.04], ["Rh", 0.99, 2, 10, 2.7, 2.73, 16.0, 0.01], ["Rh", 1.77, 2, 10, 2.45, 2.64, 14.3, 0.0], ["Rh", 2.27, 2, 11, 2.59, 2.67, 14.2, 0.01], ["Rh", "bulk", null, 12, 2.69, 2.69, 13.7, 0.0]]}, "r²SCAN_other_forms": [{"repeat_in_coincidence_cells": 3, "boundary_energy_J_m2": 1.585, "excess_volume_A3_per_A2": 0.32}, {"repeat_in_coincidence_cells": 2, "boundary_energy_J_m2": 1.662, "excess_volume_A3_per_A2": 0.27}], "r²SCAN_structure": {"about": "The relaxed bicrystal, in Cartesian Å. One boundary lies at z = 11.77, and the other at about 0.", "cell": [[3.801, 0.0, 0.0], [0.0, 6.009, 0.0], [0.0, 0.0, 23.541]], "atoms": ["Rh 1.90 2.79 0.58", "Rh 0.00 0.88 0.99", "Rh 1.90 5.10 1.77", "Rh 0.00 3.30 2.27", "Rh 1.90 1.50 2.85", "Rh 0.00 5.70 3.48", "Rh 1.90 3.89 4.11", "Rh 0.00 2.10 4.69", "Rh 1.90 0.31 5.26", "Rh 0.00 4.51 5.89", "Rh 1.90 2.70 6.51", "Rh 0.00 0.91 7.08", "Rh 1.90 5.12 7.66", "Rh 0.00 3.32 8.29", "Rh 1.90 1.50 8.92", "Rh 0.00 5.72 9.50", "Rh 1.90 3.91 10.00", "Rh 0.00 2.12 10.78", "Rh 1.90 0.21 11.19", "Rh 1.90 3.22 12.35", "Rh 0.00 5.12 12.76", "Rh 1.90 0.90 13.54", "Rh 0.00 2.71 14.04", "Rh 1.90 4.51 14.62", "Rh 0.00 0.31 15.25", "Rh 1.90 2.12 15.88", "Rh 0.00 3.91 16.46", "Rh 1.90 5.70 17.03", "Rh 0.00 1.50 17.66", "Rh 1.90 3.31 18.28", "Rh 0.00 5.10 18.85", "Rh 1.90 0.89 19.43", "Rh 0.00 2.69 20.06", "Rh 1.90 4.51 20.69", "Rh 0.00 0.29 21.27", "Rh 1.90 2.10 21.77", "Rh 0.00 3.89 22.55", "Rh 1.90 5.79 22.96"]}, "run_times": ["search for the boundary's low forms, on the learned potential NEP89 (in LAMMPS) and the learned potential PET-MAD, 2 runs: 727 to 868 s each on 16 vCPUs (AMD EPYC, Intel Xeon).", "r²SCAN relaxation of the bulk, in our DFT code (1 atoms): 15 s on 16 vCPUs (AMD EPYC).", "r²SCAN relaxation of one form of the boundary, with single points of it and of the perfect crystal, in our DFT code, 6 runs (38 to 122 atoms): 87 to 465 s each on 16 vCPUs (AMD EPYC).", "search for the boundary's lowest vacancy and self-interstitial, on the search's potentials (152 atoms): 135 s on 16 vCPUs (AMD EPYC).", "r²SCAN relaxation of the boundary's supercell, in our DFT code, 2 runs (152 atoms): 48 to 231 s each on 16 vCPUs (AMD EPYC).", "search for the weakest cut, on the learned potential PET-MAD (38 atoms): 43 s on 16 vCPUs (AMD EPYC).", "r²SCAN relaxation and single point of the cleaved cell, in our DFT code (38 atoms): 369 s on 16 vCPUs (AMD EPYC).", "r²SCAN single points of the bicrystal and the perfect crystal, in our DFT code, 2 runs (38 to 82 atoms): 173 to 1,002 s each on 16 vCPUs (AMD EPYC).", "PBEsol relaxation of the bulk, in our DFT code (1 atoms): 12 s on 16 vCPUs (AMD EPYC).", "PBEsol single points of the bicrystal and the perfect crystal, in our DFT code (38 atoms): 77 s on 16 vCPUs (AMD EPYC).", "PBEsol single point of the cleaved cell, in our DFT code (38 atoms): 133 s on 16 vCPUs (AMD EPYC).", "RPBE relaxation of the bulk, in our DFT code (1 atoms): 13 s on 16 vCPUs (AMD EPYC).", "RPBE single points of the bicrystal and the perfect crystal, in our DFT code (38 atoms): 85 s on 16 vCPUs (AMD EPYC).", "RPBE single point of the cleaved cell, in our DFT code (38 atoms): 157 s on 16 vCPUs (AMD EPYC).", "r²SCAN single points of the bicrystal and the perfect crystal, in our DFT code (122 atoms): 636 s on 32 vCPUs (AMD EPYC)."]}